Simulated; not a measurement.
{"formula": "CdCN3H6I3", "space_group": "Cc", "property": "electronic permittivity and Born charges", "method": {"name": "HSE06 perturbation theory, with the ions held, on the structure from r²SCAN+rVV10", "program": "dft", "known_error": "In our tests of HSE06 on 19 crystals without moments, the electronic permittivity was typically 2% from the measured one, and at worst 35% too low, but no tested crystal was molecular or hydrogen-bonded."}, "notes": ["The indices and the reflectance, at normal incidence, hold well below the gap and above the vibrations, and the polarisability is by Clausius and Mossotti's relation. A single permittivity is a mean over directions, and the single index and the reflectance follow from the mean electronic permittivity. The principal indices are listed lowest first, and the birefringence is their spread.", "Tensors have x along a and y in the plane of a and b, and a Born tensor is that of the atom at its site's listed position, with a row for each direction of the field. An element's sites are numbered in the structure's order.", "The structure's stability wasn't tested in HSE06.", "The values leave out spin–orbit coupling.", "The remaining notes are on the crystal's structure and ground state.", "The gap in r²SCAN+rVV10 is typically 20 to 30% too narrow, by our tests.", "With spin–orbit coupling a gap in r²SCAN+rVV10 is usually too narrow, so it needn't be nearer the real one than the gap without."], "caution": "Some of these results are doubtful; see the notes after them.", "structure": {"cell": {"a": 8.247, "b": 16.188, "c": 8.092, "beta": 106.2}, "sites": [["Cd", "4a", 0, 0.0463, 0], ["C", "4a", 0.0376, 0.3182, 0.5825], ["N", "4a", 0.0177, 0.355, 0.431], ["N", "4a", 0.0175, 0.3611, 0.7153], ["N", "4a", 0.082, 0.2391, 0.6022], ["H", "4a", 0.0162, 0.331, 0.8244], ["H", "4a", 0.0224, 0.3215, 0.327], ["H", "4a", 0.0939, 0.2109, 0.7161], ["H", "4a", 0.11, 0.2065, 0.5075], ["H", "4a", 0.4624, 0.0825, 0.1946], ["H", "4a", 0.4701, 0.0871, 0.9118], ["I", "4a", 0.0559, 0.2121, 0.0782], ["I", "4a", 0.2828, 0.0477, 0.5056], ["I", "4a", 0.295, 0.4504, 0.1498]], "relaxed_in": "r²SCAN+rVV10", "starting_structure": "a calculated one from the Materials Project"}, "values": {"electronic_permittivity": 3.3, "refractive_index": 1.82, "principal_refractive_indices": [1.763, 1.83, 1.855], "birefringence": 0.092, "reflectance_below_the_gap": 0.084, "electronic_polarisability_Å3_per_formula_unit": 26.9, "electronic_permittivity_tensor": [[3.12, 0, -0.06], [0, 3.44, 0], [-0.06, 0, 3.33]], "born_charges_e": [{"site": "Cd", "mean": 2.04, "tensor": [[1.85, -0.04, -0.12], [0.08, 2.12, 0.06], [-0.11, -0.18, 2.15]]}, {"site": "C", "mean": 1.89, "tensor": [[0.78, -0.47, -0.63], [-0.5, 2.48, -0.19], [-0.52, -0.16, 2.43]]}, {"site": "N1", "mean": -1.23, "tensor": [[-0.86, 0, 0.24], [-0.03, -1.1, 0.38], [0.29, 0.36, -1.72]]}, {"site": "N2", "mean": -1.25, "tensor": [[-0.88, 0.29, 0.35], [0.21, -1.27, -0.36], [0.15, -0.35, -1.6]]}, {"site": "N3", "mean": -1.12, "tensor": [[-0.73, 0.3, 0.03], [0.29, -1.91, 0.11], [0.05, 0.14, -0.71]]}, {"site": "H1", "mean": 0.53, "tensor": [[0.37, 0.08, -0.02], [0.09, 0.51, -0.3], [0.05, -0.2, 0.7]]}, {"site": "H2", "mean": 0.54, "tensor": [[0.46, -0.05, -0.12], [-0.08, 0.49, 0.35], [-0.19, 0.3, 0.66]]}, {"site": "H3", "mean": 0.43, "tensor": [[0.38, 0.08, -0.07], [0.12, 0.34, -0.16], [-0.09, -0.09, 0.56]]}, {"site": "H4", "mean": 0.47, "tensor": [[0.43, -0.11, -0.04], [-0.13, 0.6, 0.23], [-0.03, 0.09, 0.37]]}, {"site": "H5", "mean": 0.51, "tensor": [[0.55, 0.2, 0.11], [0.12, 0.65, 0.06], [0.15, 0.08, 0.33]]}, {"site": "H6", "mean": 0.49, "tensor": [[0.59, 0.19, 0.08], [0.1, 0.57, 0.06], [0.04, 0.05, 0.32]]}, {"site": "I1", "mean": -1.09, "tensor": [[-0.55, 0.03, 0.11], [-0.03, -1.66, -0.16], [0.12, -0.2, -1.05]]}, {"site": "I2", "mean": -1.1, "tensor": [[-1.34, -0.26, -0.01], [-0.18, -1.09, 0.04], [-0.01, 0.02, -0.88]]}, {"site": "I3", "mean": -1.11, "tensor": [[-1.03, -0.36, 0.08], [-0.27, -0.74, 0.25], [0.09, 0.28, -1.55]]}]}, "ground_state": {"method": "r²SCAN+rVV10", "program": "dft", "energy_above_hull_meV_per_atom": 14, "magnetic_order": "none"}, "notes_on_the_results": {"notes": ["Those differ slightly, which adds to the error of any difference between the runs, and can by itself fail a check.", "The field's k-mesh was a little too coarse. So HSE06's response is corrected by two thirds of the change that r²SCAN shows from that mesh to a converged one, since HSE06's electronic permittivity changed by about that share in our tests. Uncorrected, the mean electronic permittivity is 3.25."]}, "run_times": {"this_property": ["HSE06 single point (28 atoms, 6 k-points): 28 s on 16 vCPUs (Intel Xeon).", "HSE06 DFPT permittivity and Born charges with their ground state (28 atoms, 6 k-points): 10 min on 16 vCPUs (Intel Xeon).", "r²SCAN DFPT permittivity and Born charges with their ground state (28 atoms, 6 k-points): 2.0 min on 16 vCPUs (Intel Xeon).", "r²SCAN DFPT permittivity and Born charges with their ground state (28 atoms, 3×3×3 k-mesh, further k-points of its own for the field's response): 43 s on 16 vCPUs (AMD EPYC).", "Together these used 3.6 vCPU-hours."]}}